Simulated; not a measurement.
{"formula": "BaGaAlO4", "space_group": "C2", "property": "electronic permittivity and Born charges", "method": {"name": "HSE06 perturbation theory, with the ions held, on the structure from r²SCAN", "program": "dft", "known_error": "In our tests of HSE06 on 19 crystals without moments, the electronic permittivity was typically 2% from the measured one, and at worst 35% too low."}, "notes": ["The indices and the reflectance, at normal incidence, hold well below the gap and above the vibrations, and the polarisability is by Clausius and Mossotti's relation. A single permittivity is a mean over directions, and the single index and the reflectance follow from the mean electronic permittivity. The principal indices are listed lowest first, and the birefringence is their spread.", "Tensors have x along a and y in the plane of a and b, and a Born tensor is that of the atom at its site's listed position, with a row for each direction of the field. An element's sites are numbered in the structure's order.", "The structure's stability wasn't tested in HSE06.", "The remaining notes are on the crystal's structure and ground state.", "The gap in r²SCAN is typically 20 to 30% too narrow, by our tests."], "caution": "The crystal's structure or ground state is in some doubt; see the notes after the results.", "structure": {"cell": {"a": 9.174, "b": 5.258, "c": 8.92, "beta": 91.87}, "sites": [["Ba", "4c", 0.008, 0, 0.2401], ["Ga", "4c", 0.1655, 0.4706, 0.5552], ["Al", "4c", 0.1669, 0.5218, 0.9451], ["O", "2a", 0, 0.6474, 0], ["O", "2b", 0, 0.2889, 0.5], ["O", "4c", 0.1657, 0.5812, 0.7508], ["O", "4c", 0.1794, 0.7488, 0.4356], ["O", "4c", 0.1829, 0.1938, 0.9804]], "relaxed_in": "r²SCAN", "starting_structure": "a calculated one from the Materials Project"}, "values": {"electronic_permittivity": 2.92, "refractive_index": 1.71, "principal_refractive_indices": [1.69, 1.71, 1.723], "birefringence": 0.033, "reflectance_below_the_gap": 0.068, "electronic_polarisability_Å3_per_formula_unit": 10.0, "electronic_permittivity_tensor": [[2.92, 0, 0.05], [0, 2.93, 0], [0.05, 0, 2.9]], "born_charges_e": [{"site": "Ba", "mean": 2.66, "tensor": [[2.56, 0, 0.22], [0.01, 2.56, 0.07], [0.21, -0.01, 2.86]]}, {"site": "Ga", "mean": 2.66, "tensor": [[2.7, 0.15, 0.02], [-0.13, 2.75, -0.18], [0.07, 0.05, 2.52]]}, {"site": "Al", "mean": 2.56, "tensor": [[2.55, -0.02, 0.05], [-0.02, 2.57, 0.01], [0.01, -0.09, 2.55]]}, {"site": "O1", "mean": -1.95, "tensor": [[-2.25, 0, 0.32], [0, -1.77, 0], [0.44, 0, -1.84]]}, {"site": "O2", "mean": -2.0, "tensor": [[-2.36, 0, -0.36], [0, -1.85, 0], [-0.34, 0, -1.81]]}, {"site": "O3", "mean": -2.01, "tensor": [[-1.66, 0.24, 0.08], [0.27, -1.71, -0.11], [0.05, -0.09, -2.67]]}, {"site": "O4", "mean": -1.96, "tensor": [[-1.97, -0.32, -0.06], [-0.31, -2.23, 0.49], [-0.07, 0.53, -1.67]]}, {"site": "O5", "mean": -1.93, "tensor": [[-1.87, 0.15, -0.29], [0.13, -2.14, 0.24], [-0.31, 0.29, -1.78]]}]}, "ground_state": {"method": "r²SCAN", "program": "dft", "energy_above_hull_meV_per_atom": 14, "magnetic_order": "none"}, "notes_on_the_results": {"notes": ["The remaining notes are on the crystal's structure and ground state.", "The crystal's relaxation moved far from the starting structure."]}, "run_times": {"this_property": ["HSE06 single point (14 atoms, 18 k-points): 10 s on 16 vCPUs (Intel Xeon).", "HSE06 DFPT permittivity and Born charges with their ground state (14 atoms, 18 k-points, further k-points of its own for the field's response): 1.8 min on 16 vCPUs (Intel Xeon).", "Together these used 31 vCPU-minutes."]}}